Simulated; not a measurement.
{"formula": "Y3Ru2Zn3", "space_group": "Cmcm", "property": "relaxed structure and formation energy", "method": {"name": "r²SCAN", "program": "dft", "known_error": "On alloys and other crystals with few anions or none in our tests, it missed measured formation enthalpies by 0.05 eV per atom and volumes by 1.5% on average. Its competing phases and elements may have used any of our builds. Put on one zero, their energies agreed within 0.13 meV per atom in nine of ten, but about one magnetic run in fifty ended in another state."}, "notes": ["DFT took every step of the relaxation. No distortion of lower symmetry was looked for, except any that an order of spins or orbitals brings, so the crystal may be unstable against one.", "The hull is built from a list of measured and predicted phases of these elements, in the same method. Most of those were relaxed by a learned potential and then loosely by DFT, which in a few left the potential's cell as it was.", "In our tests the cohesive energies of 22 transition metals missed by 0.4 eV per atom on average, and a compound carries its elements' errors in proportion.", "The states at the Fermi level are averaged over about 0.1 eV.", "A label such as Y1 counts that element's sites, in the structure's order.", "The formation energy is relative to hcp Y (ferromagnetic in r²SCAN, unlike the real metal; the moments lower that metal by about 40 meV per Y atom), hcp Ru and hcp Zn.", "Our list of phases has no other structure of this formula, so none was compared."], "caution": "Some of these results are doubtful; see the notes after them.", "values": {"formation_energy_eV_per_atom": -0.353, "energy_above_hull_meV_per_atom": 48, "cohesive_energy_eV_per_atom": 4.02, "band_gap_eV": 0.0, "states_at_fermi_level_per_eV_per_atom": 0.57, "unenhanced_sommerfeld_coefficient_mJ_per_K2_per_mol_of_atoms": 1.34, "density_g_per_cm3": 6.89, "volume_Å3_per_atom": 20.04, "magnetic_order": "none", "dimensions_of_bonding": 3, "is_polar": false, "nearest_neighbours_Å": {"Ru–Zn": 2.51, "Y–Zn": 2.92, "Y–Ru": 2.94}, "neighbours": {"Y1": "5 Zn (2 at 2.92, 1 at 3.03 and 2 at 3.08 Å), 4 Ru at 3.30 Å and 6 Y (2 at 3.57 and 4 at 3.74 Å)", "Y2": "4 Ru (2 at 2.94, 1 at 3.00 and 1 at 3.14 Å), 7 Zn at 3.04 to 3.22 Å and 4 Y (1 at 3.53, 1 at 3.57 and 2 at 3.74 Å)", "Ru": "4 Zn (2 at 2.51, 1 at 2.53 and 1 at 2.63 Å) and 6 Y at 2.94 to 3.30 Å", "Zn1": "2 Ru at 2.53 Å (131° apart) and 7 Y (2 at 2.92, 1 at 3.03 and 4 at 3.22 Å)", "Zn2": "3 Ru (2 at 2.51 and 1 at 2.63 Å), 1 Zn at 2.60 Å and 6 Y at 3.04 to 3.14 Å"}, "shortest_distances_of_other_pairs_Å": {"Ru–Ru": 3.62}, "lowest_mixture_of_other_formulas": [{"formula": "Y2RuZn4", "space_group": "P4/nmm", "share_of_atoms": 0.408, "formation_energy_eV_per_atom": -0.427, "structure_is_by_analogy": true}, {"formula": "Y2RuZn", "space_group": "P4/mmm", "share_of_atoms": 0.367, "formation_energy_eV_per_atom": -0.396, "structure_is_from": "OQMD"}, {"formula": "Y3Ru4Zn2", "space_group": "P-1", "share_of_atoms": 0.225, "formation_energy_eV_per_atom": -0.362, "structure_is_by_analogy": true}], "energy_above_that_mixture_meV_per_atom": 48}, "structure": {"cell": {"a": 4.389, "b": 9.898, "c": 14.762}, "sites": [["Y", "4c", 0, 0.1228, 0.25], ["Y", "8f", 0, 0.4092, 0.1029], ["Ru", "8f", 0, 0.2882, 0.5941], ["Zn", "4c", 0, 0.8169, 0.25], ["Zn", "8f", 0, 0.1161, 0.0414]], "relaxed_in": "r²SCAN", "before_relaxation": {"source": "a calculated one from the Alexandria database", "space_group": "Cmcm", "cell": {"a": 4.389, "b": 10.017, "c": 14.873}, "sites": [["Y", "4c", 0, 0.1292, 0.25], ["Y", "8f", 0, 0.4113, 0.1038], ["Ru", "8f", 0, 0.287, 0.5971], ["Zn", "4c", 0, 0.8268, 0.25], ["Zn", "8f", 0, 0.1175, 0.0406]]}}, "notes_on_the_results": {"notes": ["Started from a learned potential's guess instead, DFT relaxes the crystal into another form, which isn't clearly lower.", "No lower state came from starting with parallel or opposed spins."]}, "run_times": {"relaxation_and_ground_state": ["The learned potential PET-MAD, first guess at the structure, which DFT may not use (16 atoms): 11 s on 4 vCPUs (AMD EPYC).", "r²SCAN single point, 5 runs (16 atoms): from 21 s (120 k-points, light settings) to 39 s (40 k-points, spin-polarised) on 4 vCPUs (Intel Xeon), summing to 2.4 min.", "r²SCAN single point, 18 runs: from 9 s (16 atoms, 120 k-points, spin-polarised, light settings) to 72 s (32 atoms, 90 k-points, spin-polarised, light settings) on 16 vCPUs, summing to 7.3 min.", "r²SCAN relaxation, 4 runs (16 atoms): from 9 s (48 k-points, 4 steps) to 37 s (160 k-points, spin-polarised, 8 steps) on 16 vCPUs (AMD EPYC), summing to 93 s.", "r²SCAN single point with band energies (16 atoms, 160 k-points, bands at 147 k-points): 32 s on 16 vCPUs (Intel Xeon).", "Together these used 2.7 vCPU-hours."]}}